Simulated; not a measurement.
{"material": "amorphous Ge₀.₉Ti₀.₁O₂ on monolayer WS₂", "family": "amorphous insulators on monolayer channels", "design": {"channel": "WS2", "host": "Ge", "guest": "Ti", "share": 0.1, "nitrogen": 0}, "what": "one periodic stack of amorphous Ge₀.₉Ti₀.₁O₂ and monolayer WS₂, with two interfaces", "formula": "Ti4W12Ge37H8O86S24", "method": "A stack is periodic, with one perfect trigonal prismatic sheet of 12 formula units between the two faces of a film of the insulator. The film was melted and quenched alone by the learned potential PET-MAD, with every mass set to 25 u, and four hydrogens on each face, which extra anions balance (two H₂O in an oxide). Restraints kept it within 21 Å, the anions apart, and each hydrogen on an anion near its face. That potential, with D3's dispersion, laid the sheet on the film and set the stack's height. Then r²SCAN+rVV10 relaxed its atoms for up to about eight steps at Γ, and r²SCAN at one other k-point lined up the sheet and the film's middle by the potentials at their atoms. The insulator's edges are medians over 6 cells of the glass alone, which PET-MAD quenched and r²SCAN relaxed. They are from PBE0 with 1/ε∞ of exact exchange, in one snapshot of PET-MAD's zero-point and 300 K vibrations. The sheet is cut from the 2H crystal, as r²SCAN+rVV10 relaxes that. Its edges are the free sheet's in HSE06, each moved as spin–orbit coupling moves r²SCAN's. The code is our DFT code, but for the crystal, the spin–orbit shifts and the glass's ε∞, which are VASP's.", "check_against_measurements": {"summary": "This method failed its check, against 20 barriers for holes by photoemission on MoS₂ and WS₂ of one or more layers. A change of insulator was 1.31 eV off (root mean square), where 0.5 was allowed and predicting no change gives 1.28. The values were 1.0 eV off, and the worst, one each of TiO₂ and ZnO, 2.5 eV. Three changes of channel on silica were 0.95 eV off, against 0.57. Six conduction edges by internal photoemission were from 0.4 eV too low to 1.4 eV too high. These figures are from before hydrogen was tethered to the anions in the melt. The channel's gap, which the barrier for electrons subtracts, is unchecked, as are the density, the permittivity and the bonds.", "properties": {}}, "caveats": ["The barriers rest on the dipoles of the film's faces, which the potential and the assumed amount of hydrogen set, and the standard errors leave that out. The potential feels no long-range field, and nothing keeps a film unpolarised. So a stack's barriers are for the film's middle, between faces whose own can differ by 2 eV. An insulator that is grown on a sheet may meet it quite differently, and its screening of the sheet's gap isn't included.", "A stack has a gap if r²SCAN gives it over 0.3 eV at its one k-point. The others are averaged in, and the mean is unsound if they are the majority.", "By our own rule, a cell is partly crystallised if its cations' strongest Bragg peak is over half a perfect crystal's. Glassy ones have 0.15 to 0.4 of it, and some lie between.", "The hybrid's gaps of these glasses can miss those of real films by about 2 eV either way. Silica's is 9.9 eV against a measured 8.9 (Afanas'ev and Stesmans, 2000).", "The quick quench leaves defects in some films, such as molecules of water, or silicon with under four anions."], "this_stack": {"electron_barrier_ev": 0.473, "hole_barrier_ev": 4.189, "r2scan_gap_at_one_k_point_ev": 1.689}, "mean_of_all_stacks": {"electron_barrier_ev": 0.272, "hole_barrier_ev": 4.384, "percent_with_a_gap": 100.0}, "partly_crystallised": false, "strongest_bragg_peak_of_the_cations": 0.177, "closest_pair_across_without_hydrogen": {"atoms": "S–O", "angstrom": 2.96}, "hydrogens_on_no_anion": 0, "oxygens_with_two_or_more_hydrogens": 1, "quench_ps": 14.4, "structure_from_learned_potential": {"lattice_angstrom": [[10.97, 0.0, 0.0], [-5.485, 9.5, 0.0], [0.0, 0.0, 28.029]], "sites_fractional": [["W", 0.1486, 0.6544, 0.0618], ["S", 0.8148, 0.319, 0.0076], ["S", 0.8169, 0.3222, 0.1187], ["W", 0.3153, 0.9871, 0.0624], ["S", 0.9817, 0.6534, 0.0061], ["S", 0.9829, 0.6547, 0.1178], ["W", 0.1485, 0.1539, 0.0619], ["S", 0.8153, 0.8218, 0.0067], ["S", 0.8162, 0.8208, 0.1182], ["W", 0.3154, 0.4877, 0.0619], ["S", 0.9811, 0.1537, 0.0067], ["S", 0.9834, 0.1551, 0.1182], ["W", 0.4827, 0.821, 0.063], ["S", 0.1484, 0.4874, 0.0062], ["S", 0.1481, 0.4878, 0.1169], ["W", 0.4827, 0.3222, 0.0625], ["S", 0.1496, 0.9877, 0.0064], ["S", 0.1486, 0.9877, 0.1178], ["W", 0.6491, 0.6541, 0.0624], ["S", 0.3163, 0.321, 0.0066], ["S", 0.3141, 0.3208, 0.1175], ["W", 0.8158, 0.9878, 0.063], ["S", 0.4827, 0.6553, 0.0067], ["S", 0.4817, 0.6533, 0.1182], ["W", 0.6494, 0.1543, 0.0637], ["S", 0.3173, 0.8217, 0.0067], ["S", 0.3149, 0.8201, 0.1179], ["W", 0.8158, 0.4875, 0.0624], ["S", 0.4838, 0.1548, 0.0074], ["S", 0.4813, 0.1555, 0.118], ["W", 0.9822, 0.8206, 0.062], ["S", 0.6493, 0.4872, 0.0066], ["S", 0.6496, 0.4881, 0.1182], ["W", 0.982, 0.3205, 0.0623], ["S", 0.649, 0.9886, 0.0084], ["S", 0.649, 0.9873, 0.1194], ["Ge", 0.4816, 0.9895, 0.5537], ["Ge", 0.8409, 0.4564, 0.4538], ["O", 0.9937, 0.7395, 0.697], ["O", 0.0317, 0.0333, 0.3615], ["O", 0.7071, 0.2282, 0.2727], ["O", 0.9831, 0.4845, 0.2207], ["O", 0.4841, 0.604, 0.6906], ["O", 0.8688, 0.4039, 0.8106], ["Ge", 0.0597, 0.4808, 0.636], ["Ge", 0.8623, 0.2158, 0.3874], ["O", 0.5211, 0.0384, 0.4932], ["O", 0.7555, 0.4845, 0.2727], ["O", 0.7251, 0.8412, 0.3427], ["Ge", 0.8779, 0.7659, 0.5593], ["O", 0.326, 0.089, 0.5232], ["O", 0.3298, 0.338, 0.6624], ["O", 0.5506, 0.8614, 0.7514], ["Ge", 0.7276, 0.341, 0.8507], ["O", 0.7423, 0.6548, 0.5194], ["O", 0.6977, 0.1003, 0.36], ["O", 0.0558, 0.5873, 0.8821], ["O", 0.0389, 0.3122, 0.6265], ["O", 0.9274, 0.6784, 0.5977], ["O", 0.2007, 0.5682, 0.6752], ["O", 0.7803, 0.3901, 0.91], ["O", 0.531, 0.0791, 0.7003], ["O", 0.1815, 0.779, 0.2269], ["O", 0.4632, 0.0058, 0.2168], ["O", 0.1964, 0.7101, 0.3858], ["Ge", 0.5449, 0.326, 0.4089], ["O", 0.1808, 0.5896, 0.2994], ["O", 0.4349, 0.3982, 0.4013], ["O", 0.8875, 0.4325, 0.5113], ["O", 0.8248, 0.6244, 0.783], ["Ge", 0.3655, 0.5068, 0.2505], ["O", 0.7531, 0.9061, 0.4928], ["O", 0.6144, 0.4069, 0.8381], ["Ge", 0.3476, 0.2562, 0.2616], ["O", 0.3382, 0.8149, 0.5513], ["Ge", 0.0967, 0.2907, 0.8563], ["O", 0.8943, 0.3741, 0.4123], ["Ti", 0.9951, 0.7474, 0.7612], ["O", 0.6716, 0.3609, 0.3642], ["Ti", 0.5248, 0.4545, 0.6831], ["O", 0.4485, 0.826, 0.6557], ["O", 0.411, 0.6488, 0.3699], ["Ge", 0.2299, 0.1607, 0.6752], ["O", 0.6004, 0.6604, 0.8063], ["O", 0.1885, 0.3483, 0.9106], ["O", 0.3864, 0.5992, 0.5966], ["O", 0.1123, 0.368, 0.5252], ["O", 0.8977, 0.8686, 0.4272], ["O", 0.4846, 0.6682, 0.5018], ["Ge", 0.1323, 0.7137, 0.4418], ["Ge", 0.6601, 0.7224, 0.4826], ["O", 0.428, 0.1473, 0.4176], ["O", 0.928, 0.1534, 0.4321], ["Ge", 0.4325, 0.722, 0.5524], ["O", 0.0586, 0.9197, 0.7885], ["O", 0.1474, 0.121, 0.4656], ["O", 0.8184, 0.8689, 0.5893], ["Ti", 0.3079, 0.7203, 0.3388], ["O", 0.4658, 0.2466, 0.3005], ["O", 0.6601, 0.9689, 0.9081], ["O", 0.1013, 0.6712, 0.7845], ["Ge", 0.1511, 0.0553, 0.5229], ["Ge", 0.4848, 0.1467, 0.6513], ["O", 0.2555, 0.0737, 0.2456], ["Ge", 0.0446, 0.5278, 0.8219], ["Ge", 0.7668, 0.9616, 0.552], ["O", 0.5428, 0.4264, 0.7456], ["O", 0.8604, 0.1402, 0.5563], ["O", 0.2609, 0.3464, 0.2854], ["O", 0.6612, 0.3992, 0.4572], ["O", 0.9077, 0.4712, 0.659], ["Ti", 0.8941, 0.0128, 0.7008], ["O", 0.6516, 0.157, 0.8452], ["Ge", 0.0653, 0.4987, 0.5246], ["Ge", 0.7536, 0.627, 0.2979], ["O", 0.1285, 0.1481, 0.5691], ["O", 0.1044, 0.5716, 0.5813], ["O", 0.3507, 0.8869, 0.3065], ["O", 0.9297, 0.2114, 0.2416], ["O", 0.0274, 0.8774, 0.5257], ["O", 0.9852, 0.1263, 0.7509], ["O", 0.5903, 0.5561, 0.3277], ["Ge", 0.6534, 0.8093, 0.2836], ["O", 0.7453, 0.7374, 0.254], ["O", 0.7631, 0.9585, 0.819], ["O", 0.944, 0.2393, 0.3306], ["O", 0.7104, 0.5918, 0.6652], ["O", 0.7999, 0.8452, 0.7337], ["Ge", 0.8851, 0.8576, 0.3644], ["Ge", 0.7483, 0.073, 0.8584], ["O", 0.1625, 0.1898, 0.8311], ["Ge", 0.3771, 0.642, 0.6581], ["Ge", 0.6471, 0.3232, 0.3034], ["O", 0.7471, 0.0248, 0.6761], ["O", 0.5879, 0.9012, 0.5666], ["O", 0.047, 0.0579, 0.6639], ["Ge", 0.1537, 0.609, 0.239], ["O", 0.693, 0.9751, 0.2662], ["O", 0.9489, 0.6376, 0.441], ["O", 0.2185, 0.8934, 0.4533], ["Ge", 0.3132, 0.9433, 0.2524], ["Ge", 0.5715, 0.9458, 0.6963], ["O", 0.2581, 0.5433, 0.2132], ["O", 0.3013, 0.0667, 0.6466], ["O", 0.6435, 0.6649, 0.4243], ["Ge", 0.7793, 0.1338, 0.2996], ["Ge", 0.643, 0.5284, 0.7923], ["O", 0.2536, 0.1524, 0.7376], ["Ge", 0.1153, 0.0972, 0.7775], ["Ge", 0.0118, 0.0557, 0.4245], ["Ge", 0.8743, 0.6136, 0.6562], ["O", 0.1767, 0.6197, 0.4819], ["Ge", 0.0409, 0.2437, 0.5708], ["Ge", 0.5133, 0.5739, 0.3814], ["O", 0.1358, 0.4352, 0.8192], ["O", 0.9003, 0.7246, 0.335], ["O", 0.4419, 0.4114, 0.2228], ["Ge", 0.3759, 0.0433, 0.4681], ["Ge", 0.6737, 0.8233, 0.777], ["O", 0.9207, 0.2013, 0.8742], ["O", 0.5686, 0.3248, 0.6554], ["O", 0.4708, 0.685, 0.2738], ["O", 0.5456, 0.114, 0.5966], ["H", 0.9093, 0.4942, 0.2367], ["H", 0.0158, 0.2412, 0.2597], ["H", 0.4694, 0.0738, 0.1935], ["H", 0.9372, 0.3008, 0.2315], ["H", 0.8769, 0.468, 0.9099], ["H", 0.6846, 0.8968, 0.9128], ["H", 0.2825, 0.3642, 0.9065], ["H", 0.1038, 0.6885, 0.8831]]}, "structure_after_r2scan": {"lattice_angstrom": [[10.97, 0.0, 0.0], [-5.485, 9.5, 0.0], [0.0, 0.0, 28.029]], "sites_fractional": [["W", 0.0926, 0.5705, 0.0644], ["S", 0.7595, 0.2366, 0.008], ["S", 0.7596, 0.2379, 0.1204], ["W", 0.2589, 0.9038, 0.0641], ["S", 0.9268, 0.5714, 0.0083], ["S", 0.9252, 0.5714, 0.1197], ["W", 0.0933, 0.0713, 0.0641], ["S", 0.7599, 0.7386, 0.008], ["S", 0.7598, 0.7375, 0.1201], ["W", 0.2594, 0.4045, 0.0641], ["S", 0.9263, 0.0712, 0.0082], ["S", 0.9267, 0.0712, 0.1203], ["W", 0.4263, 0.7373, 0.0645], ["S", 0.0922, 0.4044, 0.0082], ["S", 0.0927, 0.4038, 0.1202], ["W", 0.4268, 0.239, 0.0639], ["S", 0.0934, 0.9049, 0.008], ["S", 0.0928, 0.9046, 0.1202], ["W", 0.5938, 0.571, 0.0638], ["S", 0.2598, 0.2382, 0.0081], ["S", 0.2598, 0.238, 0.1202], ["W", 0.7597, 0.9045, 0.0644], ["S", 0.4262, 0.5711, 0.0081], ["S", 0.4281, 0.5709, 0.1197], ["W", 0.5937, 0.0708, 0.0642], ["S", 0.2595, 0.7371, 0.0083], ["S", 0.2593, 0.7374, 0.1201], ["W", 0.7595, 0.4038, 0.0638], ["S", 0.4267, 0.0711, 0.0082], ["S", 0.4259, 0.0717, 0.1193], ["W", 0.9265, 0.7385, 0.064], ["S", 0.5934, 0.4043, 0.0076], ["S", 0.594, 0.4047, 0.1199], ["W", 0.926, 0.2376, 0.0642], ["S", 0.5921, 0.9031, 0.0088], ["S", 0.5931, 0.9041, 0.1206], ["Ge", 0.4918, 0.0079, 0.5528], ["Ge", 0.8505, 0.478, 0.4557], ["O", 0.0078, 0.7639, 0.6942], ["O", 0.0433, 0.0554, 0.3625], ["O", 0.7406, 0.2615, 0.273], ["O", 0.0055, 0.5111, 0.2211], ["O", 0.4962, 0.6247, 0.6908], ["O", 0.8839, 0.4328, 0.8085], ["Ge", 0.0709, 0.5012, 0.6369], ["Ge", 0.8816, 0.2434, 0.3887], ["O", 0.5318, 0.0556, 0.4922], ["O", 0.7768, 0.5114, 0.273], ["O", 0.7369, 0.8606, 0.3428], ["Ge", 0.8892, 0.7839, 0.5586], ["O", 0.3375, 0.1054, 0.5225], ["O", 0.3385, 0.3586, 0.6609], ["O", 0.5609, 0.8852, 0.7518], ["Ge", 0.7439, 0.3635, 0.849], ["O", 0.756, 0.6762, 0.5177], ["O", 0.723, 0.1255, 0.3589], ["O", 0.0686, 0.6016, 0.8799], ["O", 0.0484, 0.3317, 0.627], ["O", 0.9335, 0.6908, 0.5962], ["O", 0.2132, 0.5884, 0.6753], ["O", 0.7928, 0.4037, 0.9088], ["O", 0.5325, 0.0964, 0.6994], ["O", 0.2043, 0.8097, 0.2275], ["O", 0.4921, 0.0408, 0.2276], ["O", 0.1943, 0.7127, 0.3859], ["Ge", 0.5583, 0.3464, 0.4073], ["O", 0.2022, 0.6138, 0.2975], ["O", 0.4485, 0.4186, 0.3995], ["O", 0.8966, 0.4536, 0.5133], ["O", 0.8343, 0.6446, 0.7768], ["Ge", 0.3873, 0.5341, 0.2477], ["O", 0.7645, 0.9274, 0.4924], ["O", 0.6314, 0.4312, 0.8364], ["Ge", 0.3669, 0.2819, 0.2604], ["O", 0.3498, 0.8328, 0.5503], ["Ge", 0.1182, 0.3209, 0.8524], ["O", 0.9095, 0.3988, 0.415], ["Ti", 0.0085, 0.7692, 0.759], ["O", 0.6867, 0.3796, 0.3638], ["Ti", 0.5342, 0.4733, 0.682], ["O", 0.4601, 0.8461, 0.6552], ["O", 0.4262, 0.6716, 0.3685], ["Ge", 0.2363, 0.1804, 0.673], ["O", 0.6102, 0.679, 0.8037], ["O", 0.2154, 0.3874, 0.9051], ["O", 0.4, 0.6193, 0.5967], ["O", 0.1226, 0.3885, 0.5257], ["O", 0.9088, 0.8903, 0.4282], ["O", 0.4984, 0.688, 0.5017], ["Ge", 0.1408, 0.7311, 0.4419], ["Ge", 0.6734, 0.7439, 0.4813], ["O", 0.4405, 0.1679, 0.4169], ["O", 0.9435, 0.1777, 0.4338], ["Ge", 0.4453, 0.7411, 0.5522], ["O", 0.0641, 0.9397, 0.7865], ["O", 0.1597, 0.1408, 0.4664], ["O", 0.8292, 0.8863, 0.5887], ["Ti", 0.3162, 0.7397, 0.3402], ["O", 0.4883, 0.2702, 0.2974], ["O", 0.6932, 0.0173, 0.9121], ["O", 0.1155, 0.6956, 0.7819], ["Ge", 0.1643, 0.0754, 0.5235], ["Ge", 0.4904, 0.1652, 0.6499], ["O", 0.2679, 0.0965, 0.2486], ["Ge", 0.0609, 0.5514, 0.8192], ["Ge", 0.7786, 0.9806, 0.5518], ["O", 0.5509, 0.4425, 0.7442], ["O", 0.8743, 0.159, 0.5562], ["O", 0.2843, 0.3763, 0.2845], ["O", 0.6704, 0.4177, 0.457], ["O", 0.9188, 0.4913, 0.6597], ["Ti", 0.9019, 0.0369, 0.6998], ["O", 0.6692, 0.1802, 0.8409], ["Ge", 0.075, 0.5191, 0.5257], ["Ge", 0.7706, 0.6513, 0.2981], ["O", 0.1448, 0.1716, 0.5692], ["O", 0.1175, 0.5925, 0.5823], ["O", 0.3587, 0.9085, 0.311], ["O", 0.9634, 0.2458, 0.2445], ["O", 0.0414, 0.8974, 0.5263], ["O", 0.9944, 0.1485, 0.7499], ["O", 0.6049, 0.5754, 0.3267], ["Ge", 0.6753, 0.8379, 0.2822], ["O", 0.7693, 0.7654, 0.2545], ["O", 0.7715, 0.9736, 0.8213], ["O", 0.9715, 0.2751, 0.3335], ["O", 0.7206, 0.6111, 0.6644], ["O", 0.8075, 0.8697, 0.7322], ["Ge", 0.8966, 0.8791, 0.3652], ["Ge", 0.7681, 0.1013, 0.858], ["O", 0.1779, 0.2127, 0.8286], ["Ge", 0.3895, 0.6627, 0.6582], ["Ge", 0.6692, 0.348, 0.3023], ["O", 0.7545, 0.0503, 0.6755], ["O", 0.5998, 0.9216, 0.5662], ["O", 0.0535, 0.0792, 0.6617], ["Ge", 0.1769, 0.6389, 0.2371], ["O", 0.7286, 0.0079, 0.2657], ["O", 0.958, 0.6597, 0.4434], ["O", 0.2332, 0.9126, 0.4501], ["Ge", 0.3302, 0.9706, 0.2561], ["Ge", 0.5797, 0.9676, 0.6965], ["O", 0.2774, 0.5694, 0.2112], ["O", 0.3075, 0.0872, 0.6434], ["O", 0.6557, 0.6844, 0.4232], ["Ge", 0.8125, 0.1667, 0.2993], ["Ge", 0.6551, 0.5486, 0.7901], ["O", 0.2603, 0.1683, 0.7349], ["Ge", 0.1246, 0.1173, 0.7759], ["Ge", 0.0234, 0.0772, 0.4254], ["Ge", 0.8848, 0.6336, 0.6559], ["O", 0.1859, 0.6392, 0.4828], ["Ge", 0.0539, 0.2643, 0.5713], ["Ge", 0.5267, 0.5947, 0.3795], ["O", 0.1528, 0.4596, 0.8128], ["O", 0.9134, 0.7459, 0.3371], ["O", 0.4601, 0.4346, 0.2207], ["Ge", 0.3878, 0.0625, 0.4671], ["Ge", 0.6843, 0.8458, 0.777], ["O", 0.9417, 0.2344, 0.8692], ["O", 0.5771, 0.3435, 0.6536], ["O", 0.495, 0.7124, 0.2706], ["O", 0.5542, 0.1327, 0.5956], ["H", 0.9306, 0.5227, 0.2353], ["H", 0.0519, 0.2829, 0.262], ["H", 0.4875, 0.068, 0.195], ["H", 0.9647, 0.3306, 0.2321], ["H", 0.891, 0.4773, 0.9102], ["H", 0.7012, 0.9343, 0.9158], ["H", 0.3009, 0.3828, 0.9035], ["H", 0.1603, 0.6733, 0.8906]]}, "definitions": "The barrier for holes is the channel's valence edge less the insulator's, and that for electrons is the insulator's conduction edge less the channel's. By our own rule, the glass's valence edge passes over one filled level for every 20 anions, which in oxides usually puts it 0.2 to 0.7 eV under the highest, and with nitrogen can put it further. Its conduction edge passes over up to as many empty levels that are spread over fewer than ten atoms.", "run_times": ["r²SCAN and HSE06 on the channel in our DFT code, 2 runs (3 to 12 atoms): 22 to 28 s each on 16 vCPUs (AMD EPYC, Intel Xeon).", "melt, quench and vibrations of the glass with PET-MAD, 6 runs (114 atoms): 1,868 to 2,656 s each on 4 vCPUs (AMD EPYC).", "r²SCAN relaxation of the glass in our DFT code, 6 runs (114 atoms): 169 to 753 s each on 16 vCPUs (AMD EPYC).", "levels of the glass in our DFT code, once with HSE06 and twice with dielectric-dependent PBE0, 6 runs (114 atoms): 479 to 889 s each on 16 vCPUs (AMD EPYC, Intel Xeon).", "melt and quench of the film with PET-MAD, 16 runs (135 atoms): 2,053 to 2,672 s each on 4 vCPUs (AMD EPYC).", "relaxation of the sheet on the film with PET-MAD and D3, 16 runs (171 atoms): 471 to 652 s each on 4 vCPUs (AMD EPYC).", "r²SCAN+rVV10 relaxation of the stack in our DFT code, 16 runs (171 atoms): 88 to 171 s each on 16 vCPUs (AMD EPYC, Intel Xeon)."]}